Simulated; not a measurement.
{"formula": "Y4NiRh2", "space_group": "R-3m", "property": "optical response and colour of a metal", "method": {"name": "r²SCAN", "program": "dft", "known_error": "In our tests on 21 metals, its reflectance near 633 nm missed the measured one by 4 percentage points in the median, but by 19 to 28 in copper, TiN and AuAl₂, and in an earlier test by 38 in VN."}, "notes": ["The spectrum is that of independent particles, without local fields or spin–orbit coupling. The free electrons' damping isn't calculated, but taken as 0.1 eV. The transitions between bands are smeared by 0.1 eV, and their lifetimes, which would smooth peaks and dips, are left out.", "A reflectance is a flat surface's at normal incidence, and the colour is that of its mirror reflection in daylight. They and ε are means over polarisations. The film is free-standing and has that mean ε, and the sunlight is AM1.5G. The sphere is far smaller than the wavelength, and a value for a range is a mean over photon energy. The dip is the lowest clear local minimum from 390 to 750 nm, and its place is only rough.", "The lowest plasmon is taken as the first energy at which ε₁ rises through zero with an ε₂ under 2, or under 5 if that zero is sharp. The strongest peak of energy loss can lie far higher. Over 8 eV ε₁ often grazes zero, so the plasmon can be many eV wide, and another zero could have counted. Its energy hasn't been tested against measurement."], "values": {"unscreened_plasma_energy_of_free_electrons_eV": 4.0, "least_unscreened_plasma_energy_over_polarisations_eV": 3.84, "polarisation_of_plasmon_and_onset": "none, as they are those of the mean ε", "lowest_plasmon_eV": 11.25, "interband_onset_eV": null, "reflectance_percent": {"450 nm": 38, "550 nm": 49, "633 nm": 54, "650 nm": 54}, "permittivity_at_633_nm": {"ε1": -3.6, "ε2": 14}, "dip_in_reflectance": {"wavelength_nm": 470, "reflectance_percent": 37}, "interband_ε2": {"0.5 eV": 47, "0.75 eV": 36, "1 eV": 29, "1.25 eV": 24, "1.5 eV": 20, "2 eV": 14, "3 eV": 10, "5 eV": 9.5}, "plasmonic_quality_−ε1/ε2_at_633_nm": 0.25, "colour_CIELAB": {"L*": 75, "a*": 3, "b*": 12, "C*": 12}, "sunlight_absorbed_by_an_opaque_piece_percent": 45, "daylight_through_a_10_nm_film_percent": 38, "width_of_hyperbolic_range_eV": 0.0, "absorption_of_a_small_sphere_in_water_um2_per_um3": {"400 to 700 nm": 21, "700 to 1350 nm": 6.4}, "mean_interband_ε2_from_800_to_2500_nm": 29}, "structure": {"cell": {"a": 4.781, "c": 23.667}, "sites": [["Y", "6c", 0, 0, 0.1247], ["Y", "6c", 0, 0, 0.3754], ["Ni", "3a", 0, 0, 0], ["Rh", "6c", 0, 0, 0.2516]], "relaxed_in": "r²SCAN", "starting_structure": "a calculated one from the Alexandria database"}, "ground_state": {"method": "r²SCAN", "program": "dft", "energy_above_hull_meV_per_atom": 39, "magnetic_order": "none"}, "notes_on_the_results": {"notes": ["The free electrons' plasma energy is 4.00 eV (4.1 across c and 3.8 along c). The mean ε₁ first rises through zero at 2.45 eV, but with an ε₂ of 8.8 that is too damped to count as a plasmon. The lowest zero that is sharp, or has little loss, is the plasmon at 11.25 eV.", "Up to 8 eV, the mean ε₂ of the transitions between bands has a local peak of 9.8 at 5.1 eV. It is already over 1 at 0.3 eV, the lowest energy that is looked at, so no onset is given. A clear window, in which it stays under 1 just above the plasmon, is looked for only where the plasmon lies under 5 eV.", "The absorption of a small sphere of it in water has no strong, clear peak between 0.5 and 5 eV, but rises to 46 μm² per μm³ by 5 eV. The sphere's plasmon needs ε₁ near −3.5 and a small ε₂.", "From 4.13 eV to 4.47 eV, ε₁ is negative for one polarisation and positive for another. But to count as hyperbolic it has to be larger in size than ε₂ in both, and no such range is 0.05 eV wide. Within that stretch it comes nearest at 4.19 eV, where ε is −0.45 + 9.5i across c and 0.35 + 8.9i along c."]}, "run_times": {"this_property": ["r²SCAN single point with independent-particle optics (7 atoms, 500 k-points, 129 bands, k·p interpolation between the k-points): 78 s on 4 vCPUs (AMD EPYC)."]}}